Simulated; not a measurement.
{"material": "amorphous SiO₂/largely crystalline HfO₂ with an oxide layer of 75% Mo and 25% Tc", "family": "dipole layers between amorphous silica and largely crystalline hafnia", "design": {"dopant": "Tc", "codopant": "Mo", "share": 75}, "added_cations_1e14_per_cm2": {"Mo": 5.44, "Tc": 1.81}, "method": "Learned potentials made this structure. NEP89 quenched the two films, and PET-MAD relaxed them, and then, with every mass set to 25 u, melted the middle of the stack at 5000 K, held it at 3200 K for 4.5 ps, cooled it to 1400 K in 9 ps and then to 100 K, and relaxed it. r²SCAN at 500 eV (PAW, Γ point, dipole correction) then relaxed it for up to 12 steps, towards 0.12 eV/Å. Atoms tagged 0 stayed where the potentials put them, and those tagged 2 moved as one body. The undoped stacks' and crystalline oxides' values were calculated beforehand in the DFT code, with the same PAW files. A threshold shift is the vacuum step of a blank, which is the same stack with a layer of HfO₂, less this stack's. In trials with Tc alone, no chain of bonds joined the silica to the hafnia in 8 of 11 cells. The shift of such a cell is that of two separate faces with the oxide between them, and not of a bonded gate stack.", "check_against_measurements": "This method missed its check: for six elements, differences between mean shifts were 0.32 V off, where 0.25 was allowed and predicting no change gives 0.44. That supports a large change's direction, and not its size. The other quantities are unchecked. No measured shift was compared for Mo. No measured shift was compared for Tc.", "limits": "There is no silicon channel, gate metal or fixed charge, and the layer was put at the interface by hand. The potentials have no explicit long-range electrostatics. PET-MAD's energies favour large dipoles more than r²SCAN's do, so it probably exaggerates differences between layers. The slab's free faces can set its gap. The melt's height is fixed by an assumed volume for each oxide, which the added thickness mostly repeats.", "note": "This is one small glass. Its step scatters from glass to glass by 0.6 to 1.2 V, depending on the layer, so only the mean of many is a prediction. A state's shares are as the DFT code divides it among the atoms, and another division would give other shares.", "zero_of_the_shifts": "The blank only adds HfO₂ to HfO₂, which should shift nothing, yet its vacuum step lies 0.26 ± 0.05 V from that of the stack with no layer, for an unknown cause. So the zero of these shifts is unsure by about that much, and those from the blank were mostly more negative than the measured ones.", "r2SCAN": {"vacuum_step_hafnia_less_silica_eV": -0.853, "slab_gap_eV": 0.488, "highest_filled_state_shares": {"O": 0.93, "Si": 0.0, "Hf": 0.06, "Mo": 0.0, "Tc": 0.01}, "lowest_empty_state_shares": {"O": 0.47, "Si": 0.0, "Hf": 0.03, "Mo": 0.0, "Tc": 0.5}, "threshold_shift_V": -0.787, "largest_force_left_eV_per_angstrom": 0.402, "dopants": {"Mo": {"effective_coordination_number": 4.01, "oxygen_bond_angstrom": 1.782, "share_of_its_oxygens_on_Si": 0.09, "share_of_its_oxygens_on_Hf": 0.36}, "Tc": {"effective_coordination_number": 4.58, "oxygen_bond_angstrom": 1.8, "share_of_its_oxygens_on_Si": 0.18, "share_of_its_oxygens_on_Hf": 0.45}}, "Si_O_Si_bridges": 46, "oxygens_on_one_Si": 4, "O_O_bonds": 0}, "HSE06_on_that_structure": {"vacuum_step_hafnia_less_silica_eV": -0.96, "slab_gap_eV": 1.224}, "structure_from_the_learned_potentials": {"cell_angstrom": [10.5, 10.5, 31.0], "elements": "O O Si O Si O Si O O O O Si O Si O O Si O O O O O O Si O O O O Si O O O Si Si Si O O Si O O Si O Si O O Si Si O O Si O Si Si O Si Si O O O O O O O O O O O Si O O Si Si O O Hf Hf O O O Hf Hf O O O O Hf Hf O Hf O Hf Hf O O O O O O O Hf Hf O O O O O O O O O Hf Hf O O O Hf Hf O O Hf O Hf O O O O Hf O Hf Hf O Hf Hf O O O O O Hf O Hf O O O O O O Mo O Tc O Mo O O O O Mo O O O O O O O O O O O O Mo O Mo O Tc O O Mo", "tags": "000011001110110101010000001100001000010110110011101011110100011001001010111221221112122122212111212211112111122112121222212221112221122212121221111111111111111111111111111111111", "positions_angstrom": [[2.664, 7.051, 7.353], [5.564, 3.476, 7.824], [6.219, 0.589, 6.854], [2.446, 10.055, 8.764], [4.302, 3.79, 11.712], [7.886, 9.91, 9.797], [6.163, 3.412, 6.324], [1.375, 8.033, 5.32], [8.703, 9.128, 12.084], [6.642, 6.463, 9.986], [8.593, 10.092, 14.568], [8.824, 4.387, 7.142], [4.927, 5.291, 11.76], [6.504, 1.946, 12.037], [7.292, 1.156, 7.966], [1.122, 5.439, 10.813], [5.41, 6.345, 5.83], [4.179, 6.999, 9.718], [6.736, 7.254, 5.521], [10.471, 9.692, 10.056], [0.376, 8.959, 7.571], [8.032, 5.595, 7.822], [9.531, 3.603, 8.382], [0.558, 3.048, 8.404], [3.46, 4.846, 8.402], [6.916, 9.828, 6.12], [5.165, 2.706, 12.571], [6.383, 1.475, 10.469], [0.179, 8.973, 5.973], [4.008, 6.889, 5.136], [3.392, 2.081, 8.424], [5.607, 4.732, 5.506], [1.289, 3.882, 11.189], [7.649, 8.38, 6.312], [3.836, 6.4, 8.28], [9.908, 4.815, 6.001], [5.872, 1.86, 5.857], [8.403, 10.438, 13.012], [5.21, 6.528, 7.429], [1.511, 7.755, 9.733], [9.215, 2.341, 11.675], [7.77, 8.082, 7.922], [5.278, 6.63, 10.869], [8.979, 7.447, 9.966], [9.162, 8.438, 5.674], [3.307, 0.58, 7.802], [7.837, 6.827, 8.934], [8.949, 1.792, 10.138], [10.452, 3.343, 11.913], [0.934, 4.253, 5.896], [2.695, 3.713, 12.009], [4.21, 3.451, 8.688], [7.635, 0.986, 9.549], [3.719, 9.045, 13.979], [1.101, 9.151, 9.009], [9.042, 9.011, 10.491], [0.987, 2.714, 5.274], [4.582, 3.363, 10.212], [1.383, 4.032, 7.425], [1.86, 5.415, 5.262], [4.829, 0.07, 7.55], [1.294, 3.015, 9.821], [7.781, 2.973, 12.132], [2.594, 0.757, 6.347], [7.766, 3.491, 6.342], [9.507, 1.051, 12.607], [0.278, 0.039, 5.467], [2.464, 6.873, 5.733], [5.277, 7.756, 12.052], [0.528, 1.597, 7.656], [1.478, 6.977, 11.14], [1.073, 1.298, 6.126], [4.177, 6.462, 19.878], [0.854, 3.797, 18.247], [5.865, 3.299, 20.334], [2.441, 8.744, 25.443], [0.971, 8.747, 24.05], [3.815, 1.106, 16.902], [8.942, 8.755, 23.842], [2.443, 1.742, 25.442], [0.839, 0.33, 20.565], [2.4, 10.429, 21.797], [2.287, 8.52, 19.982], [1.296, 10.496, 25.864], [10.41, 8.837, 20.458], [2.442, 5.24, 25.44], [10.359, 3.494, 24.327], [9.315, 4.851, 20.13], [7.696, 5.246, 25.427], [3.74, 6.993, 25.813], [5.105, 6.995, 24.337], [3.552, 1.714, 21.722], [3.739, 10.494, 25.818], [5.98, 5.255, 16.431], [8.22, 6.889, 16.087], [1.428, 0.556, 18.574], [8.942, 1.745, 23.845], [7.596, 10.483, 22.016], [0.974, 5.243, 24.044], [5.103, 10.494, 24.34], [0.392, 3.67, 20.279], [6.493, 1.61, 15.871], [4.916, 10.451, 22.209], [10.184, 6.969, 22.065], [3.688, 8.748, 23.857], [2.925, 7.127, 11.835], [4.899, 7.062, 22.188], [4.688, 3.444, 22.27], [1.634, 5.164, 20.999], [6.217, 8.746, 24.044], [5.106, 3.494, 24.337], [8.328, 5.085, 21.781], [9.985, 3.483, 22.214], [6.22, 1.743, 24.05], [7.355, 3.353, 22.036], [10.361, 6.995, 24.326], [3.617, 5.282, 21.486], [8.992, 6.998, 25.795], [6.549, 10.493, 25.862], [7.694, 8.746, 25.429], [8.945, 5.247, 23.842], [3.326, 7.473, 18.404], [1.295, 3.495, 25.864], [8.991, 10.498, 25.806], [3.692, 1.742, 23.857], [2.466, 8.924, 17.094], [6.182, 7.189, 20.421], [4.9, 6.625, 14.431], [7.697, 1.744, 25.433], [10.357, 10.498, 24.33], [3.74, 3.49, 25.813], [3.627, 8.792, 21.684], [8.619, 1.778, 21.743], [6.22, 5.246, 24.043], [6.55, 3.498, 25.858], [1.298, 6.992, 25.858], [6.491, 5.187, 20.637], [8.99, 3.496, 25.798], [8.742, 8.803, 21.713], [3.691, 5.241, 23.857], [6.225, 10.499, 20.442], [0.973, 1.746, 24.048], [6.551, 6.997, 25.857], [4.875, 8.891, 20.076], [4.703, 1.427, 20.162], [9.095, 9.375, 17.331], [2.872, 5.806, 17.42], [1.604, 4.659, 16.851], [0.831, 6.636, 19.128], [0.965, 7.218, 20.7], [7.247, 1.729, 20.193], [8.478, 8.783, 15.883], [2.292, 7.217, 22.014], [0.514, 7.524, 12.334], [9.94, 1.766, 20.169], [10.136, 8.061, 14.922], [2.217, 0.18, 17.031], [1.198, 0.541, 15.746], [5.922, 3.038, 18.216], [3.946, 3.929, 20.096], [6.907, 0.582, 12.838], [10.109, 0.089, 22.205], [1.799, 2.21, 20.957], [2.308, 6.649, 14.145], [4.91, 7.694, 17.313], [0.518, 5.684, 15.875], [6.707, 8.765, 16.004], [2.323, 3.515, 15.843], [7.65, 7.061, 21.9], [0.405, 6.718, 14.072], [7.021, 6.668, 18.567], [6.486, 6.787, 16.895], [6.258, 0.18, 18.245], [3.896, 7.495, 13.409], [9.883, 5.485, 13.577], [7.446, 8.834, 20.14], [5.635, 1.531, 17.315]]}, "structure_after_r2SCAN": {"cell_angstrom": [10.5, 10.5, 31.0], "elements": "O O Si O Si O Si O O O O Si O Si O O Si O O O O O O Si O O O O Si O O O Si Si Si O O Si O O Si O Si O O Si Si O O Si O Si Si O Si Si O O O O O O O O O O O Si O O Si Si O O Hf Hf O O O Hf Hf O O O O Hf Hf O Hf O Hf Hf O O O O O O O Hf Hf O O O O O O O O O Hf Hf O O O Hf Hf O O Hf O Hf O O O O Hf O Hf Hf O Hf Hf O O O O O Hf O Hf O O O O O O Mo O Tc O Mo O O O O Mo O O O O O O O O O O O O Mo O Mo O Tc O O Mo", "tags": "000011001110110101010000001100001000010110110011101011110100011001001010111221221112122122212111212211112111122112121222212221112221122212121221111111111111111111111111111111111", "positions_angstrom": [[2.664, 7.051, 7.353], [5.564, 3.476, 7.824], [6.219, 0.589, 6.854], [2.446, 10.055, 8.764], [4.294, 3.763, 11.723], [7.858, 9.918, 9.805], [6.163, 3.412, 6.324], [1.375, 8.033, 5.32], [8.766, 9.166, 12.08], [6.649, 6.368, 9.945], [8.69, 10.085, 14.556], [8.824, 4.387, 7.142], [4.811, 5.318, 11.778], [6.538, 1.96, 12.045], [7.292, 1.156, 7.966], [1.374, 5.489, 10.914], [5.41, 6.345, 5.83], [4.17, 6.986, 9.733], [6.736, 7.254, 5.521], [10.447, 9.73, 10.028], [0.376, 8.959, 7.571], [8.032, 5.595, 7.822], [9.531, 3.603, 8.382], [0.558, 3.048, 8.404], [3.46, 4.846, 8.402], [6.916, 9.828, 6.12], [5.202, 2.718, 12.576], [6.394, 1.487, 10.482], [0.179, 8.973, 5.973], [4.008, 6.889, 5.136], [3.392, 2.081, 8.424], [5.607, 4.732, 5.506], [1.331, 3.907, 11.208], [7.649, 8.38, 6.312], [3.836, 6.4, 8.28], [9.908, 4.815, 6.001], [5.872, 1.86, 5.857], [8.481, 10.468, 13.016], [5.21, 6.528, 7.429], [1.472, 7.791, 9.809], [9.235, 2.384, 11.659], [7.77, 8.082, 7.922], [5.309, 6.582, 10.833], [8.952, 7.462, 9.982], [9.162, 8.438, 5.674], [3.307, 0.58, 7.802], [7.846, 6.82, 8.926], [8.953, 1.799, 10.138], [10.429, 3.448, 11.864], [0.934, 4.253, 5.896], [2.703, 3.595, 12.043], [4.21, 3.451, 8.688], [7.635, 0.997, 9.551], [4.144, 9.127, 14.004], [1.093, 9.163, 9.014], [9.033, 9.035, 10.478], [0.987, 2.714, 5.274], [4.597, 3.388, 10.214], [1.383, 4.032, 7.425], [1.86, 5.415, 5.262], [4.829, 0.07, 7.55], [1.301, 3.069, 9.819], [7.799, 3.002, 12.125], [2.594, 0.757, 6.347], [7.766, 3.491, 6.342], [9.561, 1.109, 12.603], [0.278, 0.039, 5.467], [2.464, 6.873, 5.733], [5.465, 7.721, 11.996], [0.528, 1.597, 7.656], [1.564, 7.059, 11.248], [1.073, 1.298, 6.126], [4.463, 6.834, 20.494], [1.142, 4.368, 18.841], [6.142, 3.695, 20.953], [2.71, 9.154, 26.068], [1.239, 9.157, 24.674], [4.063, 1.532, 17.636], [9.21, 9.165, 24.467], [2.712, 2.152, 26.067], [1.099, 0.798, 21.188], [2.682, 10.854, 22.363], [2.602, 8.88, 20.622], [1.564, 10.905, 26.489], [10.715, 9.216, 21.098], [2.711, 5.65, 26.065], [10.627, 3.903, 24.952], [9.541, 5.274, 20.762], [7.964, 5.655, 26.052], [4.009, 7.402, 26.438], [5.374, 7.404, 24.962], [3.807, 2.164, 22.331], [4.008, 10.903, 26.443], [6.381, 5.946, 16.773], [8.777, 7.395, 16.993], [1.591, 0.913, 19.172], [9.21, 2.154, 24.47], [7.864, 10.873, 22.63], [1.242, 5.652, 24.669], [5.372, 10.904, 24.965], [0.623, 4.109, 20.858], [6.701, 2.016, 16.488], [5.189, 10.857, 22.823], [10.483, 7.355, 22.651], [3.956, 9.158, 24.482], [2.984, 7.505, 11.897], [5.171, 7.485, 22.806], [4.964, 3.852, 22.899], [1.895, 5.615, 21.608], [6.486, 9.155, 24.669], [5.375, 3.903, 24.962], [8.57, 5.465, 22.443], [10.25, 3.912, 22.821], [6.488, 2.152, 24.675], [7.612, 3.726, 22.68], [10.629, 7.404, 24.951], [3.926, 5.691, 22.131], [9.261, 7.407, 26.42], [6.818, 10.902, 26.487], [7.963, 9.155, 26.054], [9.214, 5.656, 24.467], [3.744, 7.952, 19.02], [1.564, 3.904, 26.489], [9.259, 10.907, 26.43], [3.96, 2.151, 24.481], [2.799, 9.339, 17.717], [6.474, 7.572, 21.036], [5.089, 6.641, 14.397], [7.966, 2.153, 26.058], [10.626, 10.907, 24.955], [4.008, 3.9, 26.438], [3.928, 9.228, 22.334], [8.888, 2.18, 22.374], [6.488, 5.655, 24.668], [6.819, 3.908, 26.483], [1.566, 7.401, 26.483], [6.688, 5.58, 21.384], [9.259, 3.906, 26.423], [9.01, 9.209, 22.333], [3.96, 5.65, 24.482], [6.506, 10.896, 21.052], [1.242, 2.155, 24.673], [6.82, 7.406, 26.482], [5.147, 9.282, 20.694], [4.981, 1.832, 20.787], [9.611, 10.078, 17.266], [3.197, 6.336, 17.989], [1.966, 5.142, 17.425], [1.101, 7.06, 19.77], [1.282, 7.631, 21.353], [7.521, 2.127, 20.818], [8.87, 9.077, 16.132], [2.582, 7.599, 22.657], [0.588, 7.429, 12.504], [10.191, 2.217, 20.773], [10.244, 8.097, 15.035], [2.479, 0.584, 17.664], [1.557, 0.945, 16.31], [6.193, 3.469, 18.84], [4.162, 4.283, 20.768], [6.981, 0.615, 12.861], [10.373, 0.508, 22.802], [2.038, 2.639, 21.567], [2.558, 6.814, 14.234], [5.377, 8.23, 18.044], [0.956, 6.054, 16.267], [7.087, 9.032, 16.435], [2.745, 3.929, 16.558], [7.937, 7.467, 22.521], [0.691, 6.766, 14.313], [7.289, 6.884, 19.25], [6.951, 7.31, 17.562], [6.558, 0.587, 18.86], [4.146, 7.583, 13.391], [10.389, 5.339, 13.998], [7.742, 9.229, 20.737], [5.898, 1.944, 17.961]]}, "run_times": ["melt and quench of 2 cells with the learned potential PET-MAD, 64 runs (177 atoms): 2,484 to 8,202 s each on 4 vCPUs (AMD EPYC, Intel Xeon).", "r²SCAN relaxation, 128 runs (177 atoms): 149 to 1,150 s each on 16 vCPUs (AMD EPYC, Intel Xeon).", "HSE06 single point, 4 runs (177 atoms): 838 to 1,922 s each on 16 vCPUs (AMD EPYC, Intel Xeon)."]}